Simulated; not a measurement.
{"formula": "CrCu3Au12", "space_group": "P4/mmm", "property": "magnetic ground state among collinear orders", "method": {"name": "r²SCAN", "program": "dft", "known_error": "On metals of V to Ni other than oxides and halides in our tests, it told rightly whether a magnet has a net moment or is an antiferromagnet in 82 of 96, made strong magnets' net moments 14% too large on average, and gave moments to 13 of 22 that have no magnetic order. Its competing phases and elements may have used any of our builds. Put on one zero, their energies agreed within 0.13 meV per atom in nine of ten, but about one magnetic run in fifty ended in another state."}, "notes": ["The moments are spins alone, and a site's is that within a sphere whose radius is about 0.4 of its atom's shortest bond.", "A label such as Au1 counts that element's sites, in the structure's order.", "The values with spin–orbit coupling rest on a further run, with no atom moved and the spins started along c. All the others leave it out.", "The polarisation is averaged over about 0.1 eV.", "Moments that are too large can reverse the polarisation's sign, as they do in iron.", "r²SCAN puts the magnetic metals Cr, Fe and Co too low in energy beside many of their compounds, so one that has been made can seem unstable, most of all where that element is among its competing phases.", "In our tests r²SCAN made most magnetic metals' net moments too large, a few by over half. A weak moment can be several times too large, and even a large one may not be real."], "caution": "Some of these results are doubtful; see the notes after them.", "values": {"magnetic_order": "ferromagnetic", "kind_of_order_is_decided_in_this_method": false, "net_moment_μB_per_formula_unit": 4.54, "magnetisation_T": 0.2, "site_moments_μB": {"Cr": 3.87, "Au1": 0.08, "Au4": 0.06}, "spin_polarisation_at_fermi_level_percent": 0, "with_spin_orbit": {"sizes_of_spin_moments_μB": {"Cr": 3.86}, "net_spin_moment_μB_per_formula_unit": 4.53}, "without_it_on_the_same_k_points": {"sizes_of_spin_moments_μB": {"Cr": 3.87}, "net_spin_moment_μB_per_formula_unit": 4.56}, "list_of_orders": [{"order": "spins opposed in none of the Cr–Cr pairs at 4.05 Å and all at 15.95 Å", "energy_meV_per_magnetic_atom": -3.7}, {"order": "parallel spins", "energy_meV_per_magnetic_atom": 0}, {"order": "spins opposed in all of the Cr–Cr pairs at 4.05 Å and all at 15.95 Å", "energy_meV_per_magnetic_atom": 19.2}, {"order": "spins opposed in all of the Cr–Cr pairs at 4.05 Å and half at 15.95 Å", "energy_meV_per_magnetic_atom": 22}]}, "structure": {"cell": {"a": 4.041, "c": 16.022}, "sites": [["Cr", "1a", 0, 0, 0], ["Cu", "1b", 0, 0, 0.5], ["Cu", "2g", 0, 0, 0.2533], ["Au", "1c", 0.5, 0.5, 0], ["Au", "1d", 0.5, 0.5, 0.5], ["Au", "2h", 0.5, 0.5, 0.2526], ["Au", "4i", 0, 0.5, 0.1286], ["Au", "4i", 0, 0.5, 0.3764]], "relaxed_in": "r²SCAN", "starting_structure": "a calculated one from the Alexandria database"}, "ground_state": {"method": "r²SCAN", "program": "dft", "energy_above_hull_meV_per_atom": 23}, "notes_on_the_results": {"notes": ["By their coarse meshes of k-points, the list's energies can be several meV off.", "The magnetic order is undecided, since the lowest states are too close to rank with confidence. One of them has opposed spins and no net moment, and the values are for another.", "This is the lowest state found from seven collinear starts. The list's distances and energies, per Cr, are from rougher runs with fewer k-points, on the structure relaxed from parallel spins. With the two compared states relaxed and with the full k-points, the best other state lies 0.9 meV per Cr higher. The list leaves out further states, from +26 up."]}}